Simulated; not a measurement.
{"formula": "Rb4K3LiBr8", "space_group": "R-3m", "property": "electric field gradients and quadrupole couplings", "method": {"name": "r²SCAN+rVV10", "program": "dft", "known_error": "In our tests on 74 crystals, 83 quadrupole couplings of various elements lay typically 10% from the measured ones, and within 25% four times in five, though small ones can be far off."}, "notes": ["The gradients are for atoms at rest. Vzz is the tensor's principal value of largest size. A coupling is the size of eQVzz/h, for the isotope's tabulated quadrupole moment Q (Stone, IAEA, INDC(NDS)-0833, 2021). A site's number counts its element's sites in the structure's order.", "The remaining notes are on the crystal's structure and ground state.", "The gap of a halide in r²SCAN+rVV10 is typically 25 to 35% too narrow, by our tests."], "values": {"sites": {"Rb1": {"Vzz_1e21_V_per_m2": -0.88, "asymmetry": 0.01, "isotope": "87Rb", "quadrupole_coupling_size_MHz": 2.84, "highest_NQR_line_MHz": 1.42}, "Rb2": {"Vzz_1e21_V_per_m2": -2.19, "asymmetry": 0.79, "isotope": "87Rb", "quadrupole_coupling_size_MHz": 7.06, "highest_NQR_line_MHz": 3.88}, "K": {"Vzz_1e21_V_per_m2": 0.78, "asymmetry": 0.67, "isotope": "39K", "quadrupole_coupling_size_MHz": 1.13, "highest_NQR_line_MHz": 0.606}, "Li": {"Vzz_1e21_V_per_m2": 0.01, "asymmetry": 0.02, "isotope": "7Li", "quadrupole_coupling_size_MHz": 0.0095, "highest_NQR_line_MHz": 0.0048}, "Br1": {"Vzz_1e21_V_per_m2": 0.168, "asymmetry": 0.02, "Vzz_axis": "along c", "isotope": "79Br", "quadrupole_coupling_size_MHz": 1.25, "highest_NQR_line_MHz": 0.627}, "Br2": {"Vzz_1e21_V_per_m2": 4.97, "asymmetry": 0.03, "Vzz_axis": "towards a neighbouring Li", "isotope": "79Br", "quadrupole_coupling_size_MHz": 37.1, "highest_NQR_line_MHz": 18.6}}}, "structure": {"cell": {"a": 9.278, "c": 22.951}, "sites": [["Rb", "3a", 0, 0, 0], ["Rb", "9e", 0.5, 0, 0], ["K", "9d", 0.5, 0, 0.5], ["Li", "3b", 0, 0, 0.5], ["Br", "6c", 0, 0, 0.2454], ["Br", "18h", 0.1569, 0.8431, 0.5743]], "relaxed_in": "r²SCAN+rVV10", "starting_structure": "a calculated one from the Alexandria database"}, "ground_state": {"method": "r²SCAN+rVV10", "program": "dft", "energy_above_hull_meV_per_atom": 40, "magnetic_order": "none"}, "notes_on_the_results": {"notes": ["By Löwdin's projections, Br1's p orbital along the axis of Vzz holds 1.93 electrons, and the two across it 1.93 each on average; Br2's p orbital along the axis of Vzz holds 1.92 electrons, and the two across it 1.93 each on average. These counts move charge from anions to cations, so they compare only between sites with like neighbours, and to about 0.03 electron. In our tests an imbalance of under 0.2 electron followed the gradient poorly.", "The remaining notes are on the crystal's structure and ground state.", "The crystal's relaxation began in space group C2/m with 16 atoms in the primitive cell, and ended within 0.03 Å of the higher symmetry of space group R-3m."]}, "run_times": {"this_property": ["r²SCAN+rVV10 single point with electric field gradients (16 atoms, 4×4×4 k-mesh): 6 s on 16 vCPUs (AMD EPYC).", "r²SCAN+rVV10 single point (16 atoms, 4×4×4 k-mesh): 21 s on 16 vCPUs (Intel Xeon).", "Together these used 7.2 vCPU-minutes."]}}